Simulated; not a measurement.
{"formula": "Li6FeV(CO3)2(PO4)2", "space_group": "Pm", "property": "refractive index and optical absorption", "method": {"name": "r²SCAN+U by independent particles, moved to HSE06's gap, without excitons, local fields, phonons or spin–orbit coupling", "program": "dft", "known_error": "We have no test on magnets, and in our tests on 54 other crystals with direct gaps over 1.2 eV, it missed the refractive index measured below the gap by 3% on average."}, "notes": ["In a magnet one shift for all transitions is crude, and those within an ion's own shell, which colour many such crystals, are missing.", "The onsets share the error of HSE06's gap. In our tests on 44 magnetic insulators of 3d metals, HSE06 missed the measured gap, mostly an edge of absorption, by 0.7 eV on average, and was usually too wide.", "The remaining notes are on the crystal's structure and ground state.", "In our tests on oxides, the gap in r²SCAN with a U missed measured ones by 0.5 eV on average, and was about as often too wide as too narrow.", "r²SCAN+U can choose the wrong magnetic order, or give one to a crystal that really has none."], "values": {"refractive_index_at_long_wavelengths": 1.64, "electronic_permittivity": 2.67, "refractive_index_at_589_nm": 1.65, "refractive_index_at_589_nm_by_polarisation": {"along b": 1.6, "at 32° from a": 1.66, "at 25° from c": 1.69}, "birefringence_at_long_wavelengths": 0.084, "birefringence_at_589_nm": 0.088, "abbe_number": 60, "onset_of_direct_absorption_at_1_per_μm_eV": 4.53, "onset_above_band_gap_eV": 1.17, "onset_of_direct_absorption_at_10_per_μm_eV": 6.67, "direct_absorption_at_589_nm_per_μm": 0, "efficiency_of_an_ideal_solar_cell_0.5_μm_thick_by_direct_absorption_percent": 0.1}, "structure": {"cell": {"a": 4.928, "b": 6.436, "c": 8.454, "beta": 96.68}, "sites": [["Li", "1a", 0, 0, 0], ["Li", "1b", 0.3952, 0.5, 0.2078], ["Li", "2c", 0.4658, 0.2274, 0.8298], ["Li", "2c", 0.9272, 0.264, 0.3795], ["Fe", "1a", 0.4088, 0, 0.4354], ["V", "1b", 0.9876, 0.5, 0.7791], ["C", "1a", 0.5318, 0, 0.1421], ["C", "1b", 0.8626, 0.5, 0.0669], ["P", "1a", 0.9292, 0, 0.6969], ["P", "1b", 0.4654, 0.5, 0.5141], ["O", "1a", 0.0279, 0, 0.5326], ["O", "1a", 0.2813, 0, 0.1682], ["O", "1a", 0.6013, 0, 1.0004], ["O", "1a", 0.6122, 0, 0.676], ["O", "1a", 0.7162, 0, 0.2648], ["O", "1b", 0.1129, 0.5, 0.0381], ["O", "1b", 0.3618, 0.5, 0.6768], ["O", "1b", 0.6785, 0.5, 0.9443], ["O", "1b", 0.7813, 0.5, 0.536], ["O", "1b", 0.7963, 0.5, 0.209], ["O", "2c", 0.0392, 0.1844, 0.8018], ["O", "2c", 0.358, 0.3129, 0.4092]], "relaxed_in": "r²SCAN+U (U = 2.5 eV on Fe and 1 eV on V)", "starting_structure": "a calculated one from the Materials Project"}, "ground_state": {"method": "r²SCAN+U", "program": "dft", "energy_above_hull_meV_per_atom": 71, "magnetic_order": "antiferromagnetic"}, "notes_on_the_results": {"notes": ["Every transition is moved up by 1.08 eV, which makes the least direct gap 3.37 eV, as in HSE06. That is also its band gap, to within 0.02 eV.", "The transition across r²SCAN+U's least direct gap is forbidden or nearly so: its Kane energy 2|p|²/m is under 0.01 eV. No transition at that point up to 3.0 eV higher has a mean Kane energy of 1 eV.", "Direct absorption that is under 1 per μm, but can still matter in a thick piece, begins at the least direct gap of 3.37 eV.", "Some polarisation reaches 1 per μm at 3.65 eV, and each has done so by 5.67 eV. But they don't all reach it at once until 6.94 eV.", "Up to 10 eV, the mean ε₂, smoothed by 0.1 eV, has a peak of 3.4 at 9.1 eV."]}, "run_times": {"this_property": ["HSE06 single point with band energies (52 atoms, 18 k-points, bands at 6 k-points, spin-polarised): 2.1 min on 32 vCPUs (Intel Xeon).", "r²SCAN+U single point with independent-particle optics (52 atoms, 72 k-points, 36-point k-mesh for the optics, 297 bands, k·p interpolation between the k-points, spin-polarised): 5.6 min on 16 vCPUs (Intel Xeon).", "r²SCAN+U single point with independent-particle optics (52 atoms, 72 k-points, 1 k-point for the optics, 88 empty bands, spin-polarised): 6.2 min on 16 vCPUs (Intel Xeon).", "Together these used 4.3 vCPU-hours."]}}